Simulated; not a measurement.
{"formula": "ZrTiO4", "space_group": "P2/c", "property": "point defect", "of": {"defect": "Cl on O's site", "site": ["O", "4g", 0.239, 0.0776, 0.5915]}, "method": {"name": "r²SCAN supercell at one k-point, searched from several starting structures in PBEsol, relaxed in VASP, given its energies by single points in our DFT code, corrected for its size, and set against HSE06's band edges", "program": "VASP 6.6.1 for the supercells' structures, with our DFT code for their energies, our DFT code for the band edges and the permittivity, and pydefect 0.10.1 for the correction", "known_error": "Twenty donors' levels were 0.15 eV from measured ones on average, but the seven deeper than 0.1 eV were 0.4 off and the worst 1.4; formation energies were 0.5 eV off for Schottky and Frenkel pairs, nearly all in halides, and a like calculation of neutral oxygen vacancies was 0.8 eV off. All those tests but the oxygen vacancies' had VASP's energies for the supercells, and not our DFT code's. The cells weren't relaxed again in our DFT code, which would usually change the energies only slightly. A capture's relaxation and emission peak are more sensitive to that."}, "notes": ["Charges from +1 to −1 were calculated, in a supercell of 96 atoms whose images lie 10.4 Å apart. There, at one mean-value k-point, away from Γ, VASP relaxed eleven defect structures with PBEsol, and then, with r²SCAN, the best at each charge that the defect held. A relaxation stops, often at its first step in the second functional, once it is predicted to gain under 4 meV more in the first or 8 meV in the second, and that gain is counted. One that runs out of steps may have up to 50 meV left. The size correction (after Kumagai and Oba) uses a static permittivity of 20 to 43 by axis. Of two sites it is on the one that is lowest at a charge of +1, by 0.29 eV in PBEsol. Its other charges were started only there, and on another site its levels may differ.", "Only the nearest neighbours are listed, so longer bonds may be left out. In such a compound of Ti, HSE06's gap may be too wide as well as too narrow, and the levels' depths err with it. The edges' error also passes into the formation energies of charged states, and of those with a shallow or localised carrier.", "The remaining notes are on the crystal's structure and ground state.", "In a wide-gap oxide of Ti, V, Nb, Ta, Mo or W, the gap in r²SCAN is typically 0 to 15% below the measured edge of absorption, by our tests."], "caution": "Some of these results are doubtful; see the notes after them.", "values": {"host_band_gap_eV": 4.74, "stable_charges": [1, 0], "further_charges_may_be_stable": true, "transition_levels": [{"charges": "+1/0", "above_valence_band_eV": 4.09, "below_conduction_band_eV": 0.65, "kind": "electron localised at the defect"}], "formation_energy_with_fermi_level_at_valence_band_top_eV": {"+1": -1.4, "0": 2.69}, "formation_energy_with_fermi_level_in_mid_gap_eV": 0.97, "growth_for_these_energies": {"favours_the_defect": "most", "chemical_potentials_from_elements_at_0_K_eV": {"Cl": -1.9, "O": -4.0}, "in_equilibrium_with": ["solid TiO₂ from the Materials Project", "solid TiOCl from our own calculations"]}, "unpaired_electrons": {"+1": 0, "0": 1}, "capture_of_a_carrier": {"charge_before": 0, "captures": "hole", "zero_phonon_line_eV": 4.09, "relaxation_energy_eV": 0.72, "mean_phonon_energy_meV": 81, "huang_rhys_factor": 8.8, "classical_barrier_to_nonradiative_capture_eV": 3.97, "emission_peak_if_radiative_eV": 3.37, "emission_width_at_300_K_eV": 0.59}}, "structure": {"cell": {"a": 4.901, "b": 5.186, "c": 5.047, "beta": 97.34}, "sites": [["Zr", "2e", 0, 0.237, 0.25], ["Ti", "2f", 0.5, 0.6948, 0.25], ["O", "4g", 0.239, 0.0776, 0.5915], ["O", "4g", 0.2558, 0.4355, 0.9941]], "relaxed_in": "r²SCAN", "starting_structure": "a calculated one from the Alexandria database"}, "ground_state": {"method": "r²SCAN", "program": "our DFT code", "energy_above_hull_meV_per_atom": 5, "magnetic_order": "none"}, "notes_on_the_results": {"notes": ["Aligned by the mean electrostatic potential, HSE06's valence-band top lies 0.70 eV below r²SCAN's, and its conduction-band bottom 0.58 eV above r²SCAN's, whose gap is 3.46 eV with the supercell's settings. Unless it is said below, a deep level stays put while those edges move, so its depth changes by that edge's shift.", "The formation energies and levels are from single points in our DFT code with r²SCAN, at the same k-point, on the structures that VASP relaxed: the perfect cell's and the defect's at a charge of +1, and also as the trapped electron distorts it. The elements' energies are our DFT code's too, as the chemical potentials are. The structures, the spins, the orbitals that decide which states count and the relaxation that follows a capture are VASP's. So are r²SCAN's own gap and band edges above, and the energy by which the perfect crystal traps a carrier, which therefore compares only roughly with the energies here.", "At the level (+1/0) the electron is localised on a single Ti (one with 6 O neighbours). Its energy is taken from the orbital that it fills, in the distorted cell with that orbital empty, since r²SCAN would spread it out, and moves with the conduction-band bottom from r²SCAN to HSE06. It isn't known whether the defect can turn negative, since no starting structure put a second electron into the first one's distortion.", "At a charge of +1, it has 1 Ti at 2.27 Å, 2 Zr at 2.51 Å and 7 O at 2.64 to 2.75 Å, where O had 1 Ti at 1.85 Å, 2 Zr at 2.12 to 2.22 Å and 6 O at 2.54 to 2.84 Å, and lies 0.3 Å off the site. At a charge of 0 the defect has the localised electron. 80% of its orbital is on one Ti. The Ti's 6 bonds to O, of 1.84 to 2.12 Å, lengthen by 0.06 Å.", "These energies put the crystal 5 meV per atom above its competing phases of other formulas, which is within the functional's error, so it is taken as level with them, which narrows the chemical potentials' range or fixes them.", "At a charge of 0 the defect can capture a hole from the valence-band top, which frees 4.09 eV. The atoms then move, by 1.2 amu^½ Å in mass-weighted distance, and give 0.72 eV to phonons, so the emission peaks at 3.37 eV. Of that relaxation, 0.24 eV is the correction for the cell's size, mostly for the ions' polarisation beyond it. The motion and its forces are only those within the cell. By the forces that set off that motion, the phonons' mean energy is 81 meV, and so the Huang–Rhys factor is 8.8. That makes the band 0.57 eV wide at half its height in the cold, and 0.59 eV at 300 K. The two states' parabolas cross 4.0 eV up, which is the classical barrier to capture without light. Any error in HSE06's gap passes into these energies. Stiff modes rule the phonons' mean energy, so the Huang–Rhys factor is a lower bound. The hole is taken from its band's edge, though by this method it first traps itself in this crystal, by 0.42 eV, which would lower the zero-phonon line by as much. In our tests in GaN, this method's emission peaks were 0.15 to 0.9 eV too low.", "At a charge of −1 the extra electrons spread widely from each of the search's usual starting structures that settled in PBEsol, whose conduction band lies too low. So four distorted starting structures were relaxed again at a k-point where that band lies 0.11 eV higher. None gave a settled structure with those electrons localised in the gap. A DX centre isn't ruled out.", "By this method an electron also traps itself in the perfect crystal, by 0.45 eV, so no more than the rest of its depth binds it to the defect.", "Cl₂ and O₂ are taken as no richer than at 1000 K and 1 bar, and all else is at 0 K. With the Fermi level less than 1.40 eV above the valence-band top its energy is below zero, so it would form until it had pushed the Fermi level back. The supercell's shape and volume were held, and the strain around this Cl reaches its images, so the formation energies may be too high or too low."]}, "run_times": {"this_property": ["Our DFT code, r²SCAN single point (12 atoms, 90 k-points): 8 s on 4 vCPUs (AMD EPYC).", "Our DFT code, HSE06 single point with band energies (12 atoms, 40 k-points, bands at 6 k-points): 50 s on 16 vCPUs (AMD EPYC).", "Our DFT code, r²SCAN single point with band energies (12 atoms, 160 k-points, bands at 4 k-points): 12 s on 4 vCPUs (AMD EPYC).", "Our DFT code, r²SCAN DFPT Γ-point phonons, permittivity and Born charges with their ground state (12 atoms, 90 k-points, further k-points of its own for the field's response): 20 s on 16 vCPUs (AMD EPYC).", "pydefect, finite-size charge corrections, 18 runs: 2 to 5 s each on 4 vCPUs (AMD EPYC), summing to 55 s.", "Our DFT code, r²SCAN single point, 3 runs (96 atoms, 1 k-point): from 39 s to 80 s (charged cell) on 4 vCPUs (Intel Xeon), summing to 3.2 min.", "Our DFT code, r²SCAN single point with band energies (12 atoms, 160 k-points, bands at 18 k-points): 25 s on 4 vCPUs (Intel Xeon).", "Its runs, timed or not, include those on the perfect crystal, and any on an element, but not those behind its hull of competing phases."]}}